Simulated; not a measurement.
{"formula": "TbS2", "space_group": "P2_1/c", "property": "effective masses", "method": {"name": "r²SCAN without spin–orbit coupling or phonons, as the bare bands' conductivity masses, averaged over each edge's carriers at 300 K", "program": "Our DFT code and BoltzTraP2 26.3.1"}, "notes": ["A carrier's mass is the harmonic mean over directions.", "The distance to the next band is the least at one k-point, among the states within 0.1 eV of the edge.", "Real 4f levels, which are left out, can lie within the gap, and then take the place of a band edge.", "Spin–orbit coupling splits a degenerate valence top, and can make the holes' density-of-states mass lighter.", "Coordinates of k are in the reciprocal axes of the conventional cell.", "The remaining notes are on the crystal's structure and ground state.", "Tb is calculated as trivalent, with its 4f electrons held in the core, so their moment and levels are left out. Its PAW file is pslibrary's, regenerated with an added f projector that was set by agreement with VASP."], "caution": "Some of these results are doubtful; see the notes after them.", "structure": {"cell": {"a": 7.911, "b": 3.918, "c": 7.863, "beta": 90.13}, "sites": [["Tb", "4e", 0.2249, 0.2116, 0.3709], ["S", "4e", 0.1315, 0.7385, 0.1256], ["S", "4e", 0.4967, 0.6604, 0.3897]], "relaxed_in": "r²SCAN", "starting_structure": "a calculated one from the Materials Project"}, "values": {"electron_mass_mₑ": 0.38, "electron_masses_by_direction_mₑ": {"along c": 0.31, "along b": 0.33, "along a": 0.56}, "electron_density_of_states_mass_mₑ": 0.39, "effective_density_of_conduction_states_at_300_K_per_cm3": 6e+18, "conduction_bottom_at": "Γ", "distance_to_the_next_conduction_band_eV": 1.27, "hole_mass_mₑ": 0.39, "hole_masses_by_direction_mₑ": {"along c": 0.2, "along b": 0.38, "along a": 7.7}, "hole_density_of_states_mass_mₑ": 2.0, "effective_density_of_valence_states_at_300_K_per_cm3": 6.9e+19, "valence_top_at": "zone-boundary point k = (0.5, 0.5, −0.5)", "distance_to_the_next_valence_band_eV": 0.0}, "ground_state": {"method": "r²SCAN", "program": "our DFT code", "energy_above_hull_meV_per_atom": 0, "magnetic_order_without_4f_moments": "none"}, "notes_on_the_results": {"notes": ["Two bands meet at the valence top.", "The gap of these bands, 0.63 eV, is well under HSE06's, 1.05, so a light band's mass is probably too light.", "A check of the slopes at some points suggests that the interpolation makes the holes about 9% too heavy.", "The remaining notes are on the crystal's structure and ground state.", "At its size, the gap in r²SCAN is typically 20 to 40% too narrow, by our tests, and can be under half the real one."], "on_the_method": {"known_error": "These bands' gap is far from HSE06's, which our tests don't cover, and a light band's mass can then be off by a factor of two or more."}}, "run_times": {"this_property": ["Our DFT code, r²SCAN single point with band energies, 6 runs (12 atoms, 90 k-points): from 8 s (bands at 65 k-points) to 13 s (bands at 293 k-points) on 16 vCPUs (AMD EPYC), summing to 62 s.", "Our DFT code, r²SCAN single point with band energies (12 atoms, 90 k-points, bands at 1 k-point): 9 s on 4 vCPUs (AMD EPYC).", "BoltzTraP2, band interpolation and Boltzmann transport (12 atoms, 3 bands, 646 irreducible k-points): 20 s on 4 vCPUs (AMD EPYC).", "Together these used 18 vCPU-minutes."]}}